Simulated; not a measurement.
{"material": "amorphous SiO₂/largely crystalline HfO₂ with an oxide layer of 50% Na and 50% Tc, at 10.9×10¹⁴ cations/cm²", "family": "thinner and thicker dipole layers between amorphous silica and largely crystalline hafnia", "design": {"dopant": "Na", "codopant": "Tc", "share": 50, "cations": 12}, "added_cations_1e14_per_cm2": {"Na": 5.44, "Tc": 5.44}, "method": "Learned potentials made this structure. NEP89 quenched the two films, and PET-MAD relaxed them, and then, with every mass set to 25 u, melted the middle of the stack at 5000 K, held it at 3200 K for 4.5 ps, cooled it to 1400 K in 9 ps and then to 100 K, and relaxed it. r²SCAN at 500 eV (PAW, Γ point, dipole correction) then relaxed it for up to 12 steps, towards 0.12 eV/Å. Atoms tagged 0 stayed where the potentials put them, and those tagged 2 moved as one body. The undoped stacks' and crystalline oxides' values were calculated beforehand in the DFT code, with the same PAW files. A threshold shift is the vacuum step of a blank, which is the same stack with a layer of HfO₂, less this stack's. In trials with Tc alone, at eight cations a cell, no chain of bonds joined the silica to the hafnia in 8 of 11 cells. The shift of such a cell is that of two separate faces with the oxide between them, and not of a bonded gate stack. The blank's layer has as many cations as this one. What HSE06 adds to the blank is taken from a blank with eight. No cell was tested for whether bonds still join the silica to the hafnia.", "check_against_measurements": "At this dose the method failed its check. With La, Al and Y, mean shifts from the blank were 0.37 V off, where predicting no shift gives 0.29, though the three came out in the measured order. From the stack with no layer, which wasn't the check's zero, they were 0.20 V off. The measured values were interpolated or scaled from other doses, and the other elements and quantities are unchecked at this one. No measured shift was compared for Na. No measured shift was compared for Tc.", "limits": "There is no silicon channel, gate metal or fixed charge, and the layer was put at the interface by hand. The potentials have no explicit long-range electrostatics. PET-MAD's energies favour large dipoles more than r²SCAN's do, so it probably exaggerates differences between layers. The slab's free faces can set its gap. The melt's height is fixed by an assumed volume for each oxide, which the added thickness mostly repeats.", "note": "This is one small glass. Its step scatters from glass to glass by 0.6 to 1.2 V, depending on the layer, so only the mean of many is a prediction. A state's shares are as the DFT code divides it among the atoms, and another division would give other shares.", "zero_of_the_shifts": "The blank only adds HfO₂ to HfO₂, which should shift nothing, yet its vacuum step lies 0.41 ± 0.05 V from that of the stack with no layer, for an unknown cause. So the zero of these shifts is unsure by about that much, and those from the blank were mostly more negative than the measured ones.", "r2SCAN": {"vacuum_step_hafnia_less_silica_eV": 0.25, "slab_gap_eV": 0.36, "highest_filled_state_shares": {"Si": 0.06, "O": 0.94, "Hf": 0.0, "Tc": 0.0, "Na": 0.01}, "lowest_empty_state_shares": {"Si": 0.02, "O": 0.49, "Hf": 0.0, "Tc": 0.49, "Na": 0.0}, "threshold_shift_V": -2.365, "largest_force_left_eV_per_angstrom": 0.403, "dopants": {"Na": {"effective_coordination_number": 3.89, "oxygen_bond_angstrom": 2.323, "share_of_its_oxygens_on_Si": 0.32, "share_of_its_oxygens_on_Hf": 0.36}, "Tc": {"effective_coordination_number": 3.85, "oxygen_bond_angstrom": 1.715, "share_of_its_oxygens_on_Si": 0.12, "share_of_its_oxygens_on_Hf": 0.25}}, "Si_O_Si_bridges": 45, "oxygens_on_one_Si": 6, "O_O_bonds": 0}, "structure_from_the_learned_potentials": {"cell_angstrom": [10.5, 10.5, 32.0], "elements": "Si O Si O Si O Si Si O O O Si O Si O O O Si O O O O Si O Si O O O O Si O O O O O O Si Si Si Si Si O O O O O Si O O O O O O O O O Si O O O Si Si O O O Si O Si O O Si Si O O Hf Hf O O Hf O Hf O O O O Hf Hf O Hf O Hf O O Hf O O O O O Hf O Hf O O O O Hf O O O O Hf O O Hf O O Hf Hf O O Hf O Hf Hf O Hf O O O Hf O O O Hf O O O O O O Hf Hf O O O O Tc O O Na O O O O Na O O Na Tc O O O O O O Na Tc Tc O Na Tc O O O Na Tc O O O", "tags": "010100001111110111111101100110010010111010000111100000100001010011010010121221122121122112221112211121211111221211112211122212121221221222121222111111111111111111111111111111111111", "positions_angstrom": [[3.743, 9.258, 7.18], [3.875, 3.544, 10.75], [0.996, 9.025, 6.338], [10.158, 2.051, 12.955], [5.669, 6.847, 7.346], [3.729, 0.395, 7.393], [1.188, 6.043, 6.019], [9.689, 3.949, 5.787], [7.936, 6.132, 13.051], [10.348, 6.386, 11.997], [5.986, 2.206, 10.915], [8.691, 1.062, 9.224], [1.415, 7.149, 9.967], [8.95, 2.608, 11.992], [6.398, 7.084, 8.771], [9.089, 4.189, 11.88], [2.346, 2.934, 13.128], [6.7, 5.57, 12.169], [0.328, 4.799, 9.857], [8.709, 10.049, 9.768], [5.666, 6.93, 12.269], [1.368, 2.621, 11.011], [3.985, 4.706, 6.14], [7.17, 9.596, 11.963], [1.195, 1.938, 12.502], [5.349, 4.508, 5.214], [6.988, 3.467, 7.048], [9.023, 2.008, 10.475], [3.68, 0.9, 10.215], [10.188, 5.199, 8.453], [9.614, 4.097, 7.415], [9.837, 9.413, 12.031], [8.946, 6.193, 8.738], [3.477, 3.138, 6.379], [2.151, 5.204, 11.664], [4.702, 2.614, 8.46], [2.559, 3.648, 11.611], [9.426, 5.398, 12.969], [4.572, 2.168, 10.077], [4.295, 1.884, 7.076], [6.069, 2.56, 12.529], [2.595, 9.152, 6.03], [4.532, 5.652, 7.39], [8.241, 4.316, 5.082], [0.747, 9.041, 7.949], [7.661, 2.188, 12.841], [0.924, 5.915, 10.902], [8.213, 7.713, 10.634], [9.998, 4.877, 14.311], [8.18, 1.117, 6.044], [0.695, 7.567, 5.672], [9.844, 1.242, 8.053], [0.072, 10.287, 5.85], [0.232, 5.026, 5.201], [1.401, 9.6, 10.389], [2.716, 5.594, 5.615], [6.854, 4.629, 5.896], [5.634, 1.477, 6.263], [7.288, 1.22, 8.455], [5.125, 1.856, 13.533], [9.772, 1.103, 6.402], [8.533, 9.192, 11.105], [5.046, 8.304, 6.843], [3.22, 8.6, 8.573], [7.041, 5.432, 10.587], [7.661, 6.576, 9.635], [6.85, 6.189, 6.406], [1.714, 8.528, 9.197], [0.929, 5.877, 7.63], [10.278, 2.436, 5.603], [0.964, 9.543, 11.952], [7.044, 1.832, 6.958], [9.35, 8.344, 23.294], [3.061, 3.006, 24.905], [7.971, 9.244, 19.536], [1.812, 6.497, 26.492], [5.915, 4.752, 26.916], [9.48, 6.39, 21.185], [5.289, 1.201, 21.558], [0.665, 4.748, 26.918], [1.812, 3.0, 26.492], [4.204, 1.247, 23.29], [8.31, 2.999, 24.906], [2.528, 7.619, 15.576], [6.609, 7.884, 19.829], [9.724, 8.248, 25.387], [7.062, 3.0, 26.492], [1.698, 4.824, 22.933], [2.927, 3.097, 22.771], [0.668, 8.248, 26.912], [4.474, 8.252, 25.387], [5.589, 10.001, 25.102], [10.344, 4.731, 19.398], [2.844, 6.525, 22.633], [4.149, 4.728, 23.255], [0.667, 1.25, 26.915], [8.309, 6.503, 24.905], [9.414, 1.162, 23.275], [1.343, 2.918, 21.344], [5.386, 8.344, 21.381], [3.108, 4.753, 26.864], [8.321, 6.54, 22.769], [0.338, 6.496, 25.102], [2.359, 3.967, 16.118], [6.957, 8.051, 22.625], [4.217, 8.991, 18.752], [8.15, 9.931, 22.758], [1.771, 8.248, 22.639], [0.34, 3.0, 25.101], [3.058, 9.999, 24.904], [4.288, 8.27, 23.278], [9.725, 4.748, 25.389], [1.584, 6.197, 20.801], [4.208, 6.755, 21.128], [0.261, 4.638, 21.5], [4.194, 2.818, 21.237], [8.359, 1.253, 26.863], [1.811, 9.998, 26.489], [0.16, 6.678, 19.423], [1.625, 0.981, 22.906], [6.882, 1.563, 22.715], [9.725, 1.25, 25.388], [5.916, 1.25, 26.917], [7.06, 6.501, 26.491], [8.055, 3.178, 22.841], [3.109, 8.25, 26.862], [2.818, 9.847, 22.874], [3.109, 1.252, 26.857], [7.136, 4.856, 22.392], [8.356, 4.751, 26.86], [4.474, 4.751, 25.388], [9.544, 4.723, 23.266], [8.36, 8.251, 26.864], [8.309, 10.002, 24.906], [0.128, 1.296, 21.651], [5.588, 3.0, 25.103], [3.059, 6.5, 24.905], [5.917, 8.253, 26.914], [2.137, 0.449, 17.554], [0.336, 9.999, 25.102], [9.245, 7.958, 18.887], [4.477, 1.25, 25.386], [7.063, 10.0, 26.493], [5.588, 6.502, 25.1], [5.162, 4.496, 18.754], [6.88, 9.925, 17.93], [4.493, 9.399, 12.893], [1.252, 8.33, 14.74], [1.443, 0.317, 20.24], [2.227, 3.386, 18.7], [5.282, 4.798, 21.198], [7.259, 3.249, 17.387], [10.322, 7.538, 15.093], [6.018, 4.241, 12.701], [4.646, 9.883, 16.208], [9.044, 3.011, 18.91], [10.432, 3.292, 17.093], [1.586, 8.363, 12.896], [3.631, 2.139, 15.014], [5.946, 8.609, 12.916], [6.711, 10.099, 21.145], [9.268, 10.21, 21.044], [1.071, 9.922, 15.267], [9.981, 0.13, 18.31], [4.687, 2.233, 17.21], [1.37, 8.482, 18.675], [9.042, 3.171, 15.247], [5.791, 2.994, 18.238], [1.374, 4.174, 17.482], [5.608, 7.454, 16.977], [3.457, 6.602, 18.978], [5.361, 9.044, 17.478], [4.118, 10.014, 21.289], [1.548, 0.384, 12.612], [1.386, 5.954, 17.761], [1.721, 1.17, 9.283], [1.111, 10.2, 18.644], [9.291, 2.905, 21.265], [6.189, 2.004, 19.633], [6.49, 8.515, 14.482]]}, "structure_after_r2SCAN": {"cell_angstrom": [10.5, 10.5, 32.0], "elements": "Si O Si O Si O Si Si O O O Si O Si O O O Si O O O O Si O Si O O O O Si O O O O O O Si Si Si Si Si O O O O O Si O O O O O O O O O Si O O O Si Si O O O Si O Si O O Si Si O O Hf Hf O O Hf O Hf O O O O Hf Hf O Hf O Hf O O Hf O O O O O Hf O Hf O O O O Hf O O O O Hf O O Hf O O Hf Hf O O Hf O Hf Hf O Hf O O O Hf O O O Hf O O O O O O Hf Hf O O O O Tc O O Na O O O O Na O O Na Tc O O O O O O Na Tc Tc O Na Tc O O O Na Tc O O O", "tags": "010100001111110111111101100110010010111010000111100000100001010011010010121221122121122112221112211121211111221211112211122212121221221222121222111111111111111111111111111111111111", "positions_angstrom": [[3.743, 9.258, 7.18], [3.846, 3.555, 10.751], [0.996, 9.025, 6.338], [10.152, 1.99, 12.9], [5.669, 6.847, 7.346], [3.729, 0.395, 7.393], [1.188, 6.043, 6.019], [9.689, 3.949, 5.787], [7.941, 6.214, 13.027], [10.34, 6.42, 11.96], [5.975, 2.251, 10.87], [8.693, 1.133, 9.25], [1.422, 7.153, 9.952], [8.951, 2.631, 11.995], [6.398, 7.084, 8.771], [9.099, 4.215, 11.981], [2.311, 2.936, 13.152], [6.714, 5.595, 12.166], [0.328, 4.798, 9.857], [8.754, 10.183, 9.944], [5.677, 6.966, 12.291], [1.385, 2.577, 11.022], [3.985, 4.706, 6.14], [7.374, 9.504, 12.204], [1.206, 1.895, 12.516], [5.349, 4.508, 5.214], [6.988, 3.467, 7.048], [9.016, 2.183, 10.415], [3.664, 0.92, 10.208], [10.188, 5.199, 8.453], [9.614, 4.097, 7.415], [9.991, 9.268, 12.07], [8.946, 6.193, 8.738], [3.477, 3.138, 6.379], [2.124, 5.192, 11.679], [4.702, 2.614, 8.46], [2.54, 3.633, 11.635], [9.439, 5.477, 12.989], [4.55, 2.188, 10.076], [4.295, 1.884, 7.076], [6.067, 2.576, 12.488], [2.595, 9.152, 6.03], [4.532, 5.652, 7.39], [8.241, 4.316, 5.082], [0.747, 9.041, 7.949], [7.639, 2.153, 12.763], [0.926, 5.923, 10.893], [8.236, 7.785, 10.568], [10.035, 5.09, 14.355], [8.18, 1.117, 6.044], [0.695, 7.567, 5.672], [9.844, 1.242, 8.053], [0.072, 10.287, 5.85], [0.232, 5.026, 5.201], [1.431, 9.636, 10.365], [2.716, 5.594, 5.615], [6.854, 4.629, 5.896], [5.634, 1.477, 6.263], [7.288, 1.22, 8.455], [5.054, 1.921, 13.46], [9.772, 1.103, 6.402], [8.649, 9.184, 11.184], [5.046, 8.304, 6.843], [3.22, 8.6, 8.573], [7.075, 5.471, 10.595], [7.674, 6.61, 9.629], [6.85, 6.189, 6.406], [1.718, 8.54, 9.198], [0.929, 5.877, 7.63], [10.278, 2.436, 5.603], [1.099, 9.498, 11.951], [7.044, 1.832, 6.958], [10.198, 8.932, 23.499], [3.89, 3.597, 25.126], [8.712, 9.92, 19.696], [2.641, 7.089, 26.712], [6.744, 5.344, 27.136], [10.334, 6.958, 21.411], [6.073, 1.786, 21.755], [1.495, 5.34, 27.138], [2.642, 3.592, 26.712], [4.988, 1.832, 23.489], [9.139, 3.591, 25.126], [3.868, 7.133, 14.588], [7.21, 8.634, 19.852], [10.553, 8.839, 25.608], [7.891, 3.592, 26.713], [2.555, 5.456, 23.17], [3.797, 3.725, 22.995], [1.497, 8.84, 27.132], [5.304, 8.844, 25.608], [6.418, 10.593, 25.322], [11.216, 5.384, 19.598], [3.708, 7.124, 22.866], [5.008, 5.319, 23.469], [1.497, 1.842, 27.135], [9.138, 7.095, 25.126], [10.216, 1.774, 23.453], [2.191, 3.532, 21.63], [6.2, 8.933, 21.583], [3.938, 5.345, 27.084], [9.174, 7.102, 22.997], [1.167, 7.088, 25.322], [2.899, 4.611, 16.318], [7.84, 8.594, 22.717], [4.842, 9.462, 18.813], [9.045, 10.484, 22.955], [2.611, 8.805, 22.902], [1.169, 3.592, 25.322], [3.888, 10.591, 25.124], [5.154, 8.852, 23.489], [10.554, 5.34, 25.609], [2.433, 6.841, 21.011], [5.077, 7.313, 21.347], [1.135, 5.26, 21.741], [5.035, 3.432, 21.448], [9.188, 1.845, 27.084], [2.64, 10.59, 26.709], [0.98, 7.346, 19.683], [2.385, 1.401, 22.945], [7.65, 2.276, 22.843], [10.554, 1.842, 25.608], [6.746, 1.842, 27.138], [7.89, 7.093, 26.711], [8.908, 3.773, 23.06], [3.939, 8.842, 27.083], [3.662, 10.404, 23.101], [3.938, 1.844, 27.077], [7.996, 5.454, 22.595], [9.185, 5.343, 27.081], [5.304, 5.343, 25.609], [10.405, 5.317, 23.49], [9.189, 8.842, 27.084], [9.138, 10.593, 25.127], [0.913, 1.917, 21.785], [6.418, 3.592, 25.324], [3.889, 7.092, 25.126], [6.747, 8.845, 27.135], [2.368, 1.061, 17.215], [1.165, 10.591, 25.322], [9.941, 8.523, 19.223], [5.306, 1.842, 25.606], [7.892, 10.592, 26.713], [6.418, 7.094, 25.321], [5.883, 4.942, 18.961], [7.602, 10.487, 18.056], [4.834, 9.507, 13.232], [2.405, 7.987, 14.48], [1.98, 1.33, 19.954], [3.046, 4.062, 18.917], [6.147, 5.374, 21.44], [7.935, 3.704, 17.563], [11.682, 7.118, 15.2], [6.051, 4.26, 12.686], [5.577, 10.107, 16.306], [9.62, 3.938, 19.229], [11.114, 3.887, 17.48], [1.918, 8.301, 12.684], [3.858, 2.471, 15.195], [6.152, 8.511, 13.124], [7.564, 10.693, 21.392], [10.115, 10.816, 21.21], [2.526, 9.462, 15.28], [10.344, 0.608, 18.334], [5.299, 2.818, 17.242], [1.95, 9.275, 18.791], [9.54, 3.693, 15.86], [6.418, 3.45, 18.339], [2.058, 4.822, 17.786], [6.472, 7.783, 17.341], [4.311, 7.008, 19.244], [6.16, 9.401, 17.724], [4.922, 10.579, 21.469], [1.571, 0.344, 12.687], [2.164, 6.627, 17.986], [1.711, 1.19, 9.265], [1.545, 10.934, 18.539], [10.121, 3.557, 21.447], [6.727, 2.362, 19.672], [6.728, 8.254, 14.644]]}, "run_times": ["melt and quench of 2 cells with the learned potential PET-MAD, 64 runs (180 atoms): 3,535 to 6,091 s each on 4 vCPUs (AMD EPYC).", "r²SCAN relaxation, 128 runs (180 atoms): 208 to 1,401 s each on 16 vCPUs (AMD EPYC, Intel Xeon).", "HSE06 single point (180 atoms): 2,008 s on 16 vCPUs (AMD EPYC)."]}